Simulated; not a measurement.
{"formula": "Y2AgSn", "space_group": "P2_1/m", "property": "plasma frequency and Fermi velocity", "method": {"name": "r²SCAN", "program": "The DFT code and BoltzTraP2 26.3.1", "known_error": "In our tests on 28 metals, its plasma frequencies missed the measured ones by 13% in the median and were mostly too high, most of all in the magnets Fe and FeSn, at 1.7 and 2.6 times the measured."}, "notes": ["BoltzTraP2 interpolated the bands from 721 irreducible k-points. The sums over the Fermi surface are at 300 K, without spin–orbit coupling. The plasma frequency is Drude's, unscreened. All electrons are taken to have one mean free path λ, which isn't calculated. Correlations that make electrons heavier are left out.", "These are the figures of the magnetic order that is given, and can change much with that order.", "The remaining notes are on the crystal's structure and ground state.", "r²SCAN can give a metal moments that are too large, or that the real one lacks, and can choose the wrong order."], "values": {"plasma_frequency_eV": 2.18, "rms_fermi_velocity_1e5_m_per_s": 3.42, "resistivity_times_mean_free_path_1e-16_ohm_m2": 38.6, "lowest_plasma_frequency_eV": 1.97, "highest_plasma_frequency_eV": 2.49, "resistivity_times_mean_free_path_along_best_axis_1e-16_ohm_m2": 28.2, "resistivity_times_mean_free_path_along_worst_axis_1e-16_ohm_m2": 50.9, "spin_polarisation_of_current_percent": 38}, "structure": {"cell": {"a": 6.19, "b": 4.539, "c": 7.923, "beta": 108.99}, "sites": [["Y", "2e", 0.2037, 0.25, 0.4352], ["Y", "2e", 0.2014, 0.25, 0.914], ["Ag", "2e", 0.6539, 0.25, 0.2869], ["Sn", "2e", 0.6595, 0.25, 0.7917]], "relaxed_in": "r²SCAN", "starting_structure": "a calculated one from the Alexandria database"}, "ground_state": {"method": "r²SCAN", "program": "dft", "energy_above_hull_meV_per_atom": 49, "magnetic_order": "ferromagnetic"}, "notes_on_the_results": {"notes": ["The plasma frequency is 2.49 eV along b, 2.05 at 10° from [10−1] and 1.97 at 5° from [101], with a root mean square of 2.18.", "The resistivity times λ is 28.2 × 10⁻¹⁶ Ω m² along b, 44.1 at 10° from a and 50.9 at 10° from the normal to the ab plane, with a harmonic mean of 38.6.", "The mean plasma frequency is 1.81 eV for the majority spin and 1.21 eV for the minority spin, which add in squares. In these sums the two spins have 0.30 and 0.11 states per eV and atom, with root-mean-square velocities of 3.35 and 3.59 × 10⁵ m/s. With one relaxation time, the current's spin polarisation is 38%, in favour of the majority spin."]}, "run_times": {"this_property": ["r²SCAN single point with band energies, 5 runs (8 atoms, 480 k-points, spin-polarised): from 29 s (bands at 104 k-points) to 72 s (bands at 721 k-points) on 16 vCPUs, summing to 3.2 min.", "BoltzTraP2, band interpolation and Boltzmann transport, 3 runs (8 atoms): from 3 s (13 bands, 104 irreducible k-points) to 6 s (12 bands, 721 irreducible k-points) on 4 vCPUs (AMD EPYC), summing to 13 s.", "Together these used 52 vCPU-minutes."]}}